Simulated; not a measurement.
{"formula": "Ca2SiB2O7", "space_group": "P-42_1m", "property": "surface energy and band edges", "of": {"face": "(1 1 1)", "terminations": ["Ca, with O at 0.11 Å beneath it as cut", "BO2, with 4 O at 0.70 Å beneath it as cut"]}, "method": {"name": "r²SCAN on a slab", "program": "dft"}, "notes": ["The cut breaks 18.6 Ca–O (2.34 to 2.58 Å) and 4.3 B–O (1.46 to 1.58 Å) bonds per nm², for the two new faces together.", "The slab's two sides differ, so its energy and stress are their means, and any pair of numbers is in the order of the terminations.", "The slab is bare and stoichiometric. A learned potential (PET-OMat) chose its cut.", "The remaining notes are on the crystal's structure and ground state.", "The gap in r²SCAN is typically 20 to 30% too narrow, by our tests."], "caution": "Some of these results are doubtful; see the notes after them.", "structure": {"cell": {"a": 7.103, "c": 4.806}, "sites": [["Ca", "4e", 0.1604, 0.6604, 0.4895], ["Si", "2a", 0, 0, 0], ["B", "4e", 0.3671, 0.8671, 0.0381], ["O", "2c", 0, 0.5, 0.8413], ["O", "4e", 0.3559, 0.8559, 0.7513], ["O", "8f", 0.0788, 0.1763, 0.813]], "relaxed_in": "r²SCAN", "starting_structure": "a measured one from the Crystallography Open Database", "slab": {"atoms": 120, "thickness_A": 17.4, "surface_cell": {"a": 8.58, "b": 8.58, "gamma": 71.7}}}, "values": {"mean_surface_energy_J_per_m2": null, "ionisation_energy_eV": null, "electron_affinity_eV": null}, "ground_state": {"method": "r²SCAN", "program": "dft", "energy_above_hull_meV_per_atom": 0, "magnetic_order": "none"}, "notes_on_the_results": {"notes": ["As cut, the slab has an electric field inside, from a polar cut or from charge that passes between its sides, and it wasn't relaxed. Another termination of this face needn't have one. Such a field tilts a slab's levels, and makes its energy depend on its thickness. So its figures are unreliable, and none is given as a value."], "on_the_method": {"known_error": "None applies, since it gives no value."}}, "run_times": {"this_property": ["The learned potential PET-OMat, first guess at the structure, which DFT may not use (24 atoms): 12 s on 4 vCPUs (AMD EPYC).", "The learned potential PET-OMat, screening and relaxations of candidate slabs, 4 runs (at most 128 atoms): from 2.2 min (1 face) to 14 min (12 faces) on 16 vCPUs, summing to 22 min.", "r²SCAN relaxation in a fixed cell, 6 runs (cell with vacuum): from 28 s (48 atoms, 12 k-points, 7 steps) to 2.0 min (144 atoms, 6 k-points, 7 steps) on 16 vCPUs (AMD EPYC), summing to 6.3 min.", "r²SCAN single point, 6 runs: from 17 s (24 atoms, 63 k-points) to 81 s (96 atoms, 6 k-points, cell with vacuum) on 4 vCPUs, summing to 3.9 min.", "r²SCAN single point, 11 runs: from 19 s (48 atoms, 15 k-points, cell with vacuum) to 5.3 min (120 atoms, 49 k-points, cell with vacuum) on 16 vCPUs (AMD EPYC), summing to 17 min.", "r²SCAN single point with band energies, 3 runs (cell with vacuum): from 71 s (72 atoms, 15 k-points, bands at 22 k-points) to 3.6 min (144 atoms, 6 k-points, bands at 14 k-points) on 16 vCPUs (AMD EPYC), summing to 6.9 min.", "r²SCAN single point with band energies, 2 runs (24 atoms, bands at 1 k-point): 12 s (36 k-points) and 13 s (45 k-points) on 4 vCPUs (AMD EPYC).", "HSE06 single point with band energies (24 atoms, 36 k-points, bands at 1 k-point): 25 s on 16 vCPUs (AMD EPYC).", "HSE06 single point (96 atoms, 4 k-points, cell with vacuum): 34 min on 32 vCPUs (AMD EPYC).", "HSE06 single point (48 atoms, 6 k-points, cell with vacuum): 4.8 min on 16 vCPUs (AMD EPYC).", "Together these used 34 vCPU-hours.", "These runs were for 5 cuts of its faces together."]}}